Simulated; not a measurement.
{"formula": "Li2BaPa2O7", "space_group": "I4/mmm", "property": "orbital make-up of the electronic states", "method": {"name": "r²SCAN, with Löwdin's projections of the states", "program": "our DFT code", "known_error": "In our tests on 61 crystals, our DFT code and VASP agreed within 0.05 eV on a centre and 1 point on a share nine times in ten, but another choice of orbitals often changes a share by 10 to 60% of itself, and typically moves a centre by 0.1 eV, or by 0.3 for an early metal's d and 0.7 for a metal's p."}, "notes": ["Our DFT code projects the states on free atoms' orbitals, made orthogonal by Löwdin's method, and our own script averages over energy, so counts and shares are approximate.", "A shell's centre is the mean energy of the middle 80% of its filled states, over all its element's atoms, and its marks are the means around their 10% and 90% points. Its count includes its share of the bonds, so a formally empty shell has one too.", "What a shell has below the lowest energy that is counted, as in the 2s bands of N, O and F, is left out, so its count can be short.", "Energies are from the valence-band top, and states are counted down to −12 eV, or −17 for Ba 5p. A shell may have gaps between its marks, so its centre is a mean and needn't be a level. Weight in a distant band can pull a mark far out, and the centre too.", "In reality the 5f states of Pa are much changed by spin–orbit coupling and by correlation, which are left out, so their figures are only a rough guide.", "The shares of the highest filled and the lowest empty state are means over any states that are degenerate with them. Those within 0.3 eV can differ, since a flatter band nearby can outweigh that state.", "The rest of the states lies in shells that aren't named, such as most elements' outer s, or in no orbital, as between the atoms. Most metals' empty p shells aren't projected on, so their neighbours' counts and shares take in part of that weight.", "The empty d shell of Ba is projected on for the shares, and not for the counts.", "The d shells of Ba and Pa are wide enough to take in part of the neighbours' states, so their weight in the filled states can be too high.", "These states are calculated without spin–orbit coupling, which would split Ba 5p.", "The remaining notes are on the crystal's structure and ground state.", "Few compounds of Pa have been made, so a missing competing phase is likelier than usual.", "Where empty 5f levels set the gap, that in r²SCAN can be far narrower than a hybrid functional's, and we haven't tested it against measurement.", "With spin–orbit coupling a gap in r²SCAN is usually too narrow, so it needn't be nearer the real one than the gap without."], "values": {"filled_shells": {"Ba 5p": {"electrons_per_atom": 5.9, "centre_eV": -11.15, "lower_mark_eV": -11.3, "upper_mark_eV": -10.3}, "Pa 6d": {"electrons_per_atom": 1.7, "centre_eV": -3.05, "lower_mark_eV": -4.1, "upper_mark_eV": -1.9}, "Pa 5f": {"electrons_per_atom": 1.5, "centre_eV": -1.77, "lower_mark_eV": -2.9, "upper_mark_eV": -0.4}, "O 2p": {"electrons_per_atom": 4.8, "centre_eV": -1.96, "lower_mark_eV": -3.4, "upper_mark_eV": -0.6}}, "shares_within_0.3_eV_of_the_valence_band_top_percent": {"O 2p": 77, "Pa 5f": 11, "Pa 6d": 1, "Ba 5d": 1, "the rest": 10}, "shares_within_0.3_eV_of_the_conduction_band_bottom_percent": {"Pa 5f": 97, "Ba 5d": 1, "Pa 6d": 1}, "shares_of_the_highest_filled_state_percent": {"O 2p": 82, "Pa 5f": 9, "the rest": 10}, "shares_of_the_lowest_empty_state_percent": {"Pa 5f": 98, "Pa 6d": 1, "the rest": 1}}, "structure": {"cell": {"a": 4.348, "c": 19.028}, "sites": [["Li", "4d", 0, 0.5, 0.25], ["Ba", "2a", 0, 0, 0], ["Pa", "4e", 0, 0, 0.3824], ["O", "2b", 0, 0, 0.5], ["O", "4e", 0, 0, 0.2743], ["O", "8g", 0, 0.5, 0.1044]], "relaxed_in": "r²SCAN", "starting_structure": "a calculated one from the Alexandria database"}, "ground_state": {"method": "r²SCAN", "program": "our DFT code", "energy_above_hull_meV_per_atom": 56, "magnetic_order": "none"}, "notes_on_the_results": {"notes": ["The highest energy at which Ba 5p holds most of the states is −10.97 eV, and the next band begins 6.65 eV above that."]}, "run_times": {"this_property": ["Our DFT code, r²SCAN single point with density of states, 2 runs (12 atoms, 6×6×6 k-mesh, 13×13×13 k-mesh for the density of states): 9 to 14 s each on 16 vCPUs.", "Of these, the runs added for the analysis of the shells (methods run: r²SCAN) used 2.4 vCPU-minutes.", "Of these, the runs added for the analysis of the band edges (methods run: r²SCAN) used 3.7 vCPU-minutes.", "A calculation may also rest on runs that weren't added for it."]}}